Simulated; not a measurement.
{"formula": "CrN", "space_group": "F-43m", "property": "magnetocrystalline anisotropy and orbital moments", "method": {"name": "r²SCAN with spin–orbit coupling, by second variation with a local stand-in for r²SCAN's exchange–correlation kernel in the spins' response", "program": "dft", "known_error": "We haven't tested its orbital moments against measurements."}, "notes": ["Orbital moments are means over a site's atoms, within atomic spheres, in second variation, and positive where parallel to the atom's spin.", "The finest k-mesh has 1,728 points, with 27 empty bands and a smearing of 0.1 eV.", "The remaining notes are on the crystal's structure and ground state.", "r²SCAN can give a metal moments that are too large, or that the real one lacks, and can choose the wrong order."], "values": {"anisotropy_constant_MJ_per_m3": null, "spin_magnetisation_T": 1.18, "orbital_moments_μB": {"spins along a": {"Cr": -0.011}}}, "structure": {"cell": {"a": 4.39}, "sites": [["Cr", "4a", 0, 0, 0], ["N", "4c", 0.25, 0.25, 0.25]], "relaxed_in": "r²SCAN", "starting_structure": "a calculated one from the Alexandria database"}, "ground_state": {"method": "r²SCAN", "program": "dft", "energy_above_hull_meV_per_atom": 194, "magnetic_order": "ferromagnetic"}, "notes_on_the_results": {"notes": ["Spin–orbit coupling is added to the collinear state by second variation. In r²SCAN the spin moments within atomic spheres are Cr 1.81, N −0.11 μB.", "The crystal and its order are cubic, so to second order in the coupling no direction is favoured. The fourth-order constant that is left isn't calculated. In a metal it is usually some hundredths of a MJ/m³, but can be much more where an atom has a large orbital moment.", "The remaining notes are on the crystal's structure and ground state.", "The crystal lies 194 meV per atom above another structure of this formula, a measured one (COD 9016422) in space group Fm-3m."]}, "run_times": {"this_property": ["r²SCAN single point with force-theorem magnetic anisotropy (2 atoms, 12×12×12 k-mesh, spin-polarised): 9 s on 4 vCPUs (AMD EPYC)."]}}